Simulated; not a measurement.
{"formula": "(NH4)3Al2(PO4)3", "space_group": "C2/c", "property": "spin–orbit splittings at the band edges", "method": {"name": "r²SCAN with spin–orbit coupling", "program": "dft", "known_error": "In our tests on 11 semiconductors with no atom heavier than tellurium, r²SCAN's split-off energies were typically 5% under the measured ones (in Carrier and Wei, arXiv:cond-mat/0403409), while its gaps are usually too narrow, and its spin splittings have had only one test against measurement (Sakano et al., arXiv:1205.3005)."}, "notes": ["The bands, and so the gap, were made self-consistent with spin–orbit coupling, with no atom moved.", "The crystal has an inversion, which with time reversal keeps every level twofold, so no band's spins are split.", "The remaining notes are on the crystal's structure and ground state.", "The gap in r²SCAN is typically 20 to 30% too narrow, by our tests."], "values": {"r²SCAN_gap_without_the_coupling_eV": 5.65, "r²SCAN_gap_with_the_coupling_eV": 5.65, "valence_top_at": "Γ", "conduction_bottom_at": "Γ", "valence_spin_splitting_meV": 0, "valence_spin_splitting_coefficient_α_eV_Å": 0, "conduction_spin_splitting_meV": 0, "conduction_spin_splitting_coefficient_α_eV_Å": 0}, "structure": {"cell": {"a": 13.254, "b": 10.135, "c": 8.917, "beta": 110.62}, "sites": [["N", "4e", 0, 0.1087, 0.25], ["N", "8f", 0.1112, 0.2023, 0.9584], ["H", "8f", 0.0321, 0.1704, 0.9328], ["H", "8f", 0.0414, 0.0453, 0.1985], ["H", "8f", 0.0533, 0.1666, 0.3343], ["H", "8f", 0.1116, 0.2566, 0.8609], ["H", "8f", 0.1372, 0.2626, 0.0571], ["H", "8f", 0.1606, 0.1206, 0.9746], ["Al", "8f", 0.1668, 0.4234, 0.5799], ["P", "4e", 0, 0.5069, 0.25], ["P", "8f", 0.2079, 0.1214, 0.658], ["O", "8f", 0.0562, 0.4156, 0.3934], ["O", "8f", 0.0784, 0.402, 0.7069], ["O", "8f", 0.0921, 0.0921, 0.6417], ["O", "8f", 0.2122, 0.4208, 0.1758], ["O", "8f", 0.2298, 0.2701, 0.6531], ["O", "8f", 0.2326, 0.0478, 0.5243]], "relaxed_in": "r²SCAN", "starting_structure": "a measured one from the Crystallography Open Database"}, "ground_state": {"method": "r²SCAN", "program": "dft", "energy_above_hull_meV_per_atom": 0, "magnetic_order": "none"}, "notes_on_the_results": {"notes": ["Without the coupling, neither edge is a threefold level that lies clear of the other bands, so no split-off energy is given."]}, "run_times": {"this_property": ["r²SCAN+SOC single point with band energies (64 atoms, 18 k-points, with a search for the band edges over many further k-points): 36 s on 16 vCPUs (AMD EPYC)."]}}